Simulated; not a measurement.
{"formula": "Ti2NbFe", "space_group": "P4/mmm", "property": "relaxed structure and formation energy", "method": {"name": "r²SCAN", "program": "dft", "known_error": "On magnetic metals in our tests, it missed measured formation enthalpies by 0.08 eV per atom and volumes by 2% on average. Its competing phases and elements may have used any of our builds. Put on one zero, their energies agreed within 0.13 meV per atom in nine of ten, but about one magnetic run in fifty ended in another state."}, "notes": ["A learned potential took the relaxation's first steps, and DFT finished it. No distortion of lower symmetry was looked for, except any that an order of spins or orbitals brings, so the crystal may be unstable against one.", "The hull is built from a list of measured and predicted phases of these elements, in the same method. Most of those were relaxed by a learned potential and then loosely by DFT, which in a few left the potential's cell as it was.", "In our tests the cohesive energies of 22 transition metals missed by 0.4 eV per atom on average, and a compound carries its elements' errors in proportion.", "The states at the Fermi level are averaged over about 0.1 eV.", "The formation energy is relative to ω-Ti (lower in r²SCAN than its usual form), bcc Nb and ferromagnetic bcc Fe.", "Our list of phases has no other structure of this formula, so none was compared.", "r²SCAN puts the magnetic metals Cr, Fe and Co too low in energy beside many of their compounds, so one that has been made can seem unstable, most of all where that element is among its competing phases. In our tests, the formation energies of CoSb, Co₂P, Zr₂Co, HfCo₂, FeGe, FeSi and Cr₃Si lay about 0.1 to 0.2 eV per atom above measured ones, but those of Pt's alloys with Cr or Fe (CrPt₃, FePt, FePt₃ and Fe₃Pt) lay about as far below.", "r²SCAN can give a metal moments that are too large, or that the real one lacks, and can choose the wrong order."], "values": {"formation_energy_eV_per_atom": -0.066, "energy_above_hull_meV_per_atom": 48, "cohesive_energy_eV_per_atom": 5.18, "band_gap_eV": 0.0, "states_at_fermi_level_per_eV_per_atom": 0.71, "unenhanced_sommerfeld_coefficient_mJ_per_K2_per_mol_of_atoms": 1.69, "density_g_per_cm3": 6.6, "volume_Å3_per_atom": 15.37, "magnetic_order": "ferrimagnetic", "kind_of_order_is_decided_in_this_method": true, "net_moment_μB_per_formula_unit": 0.27, "dimensions_of_bonding": 3, "is_polar": false, "nearest_neighbours_Å": {"Ti–Fe": 2.56, "Ti–Nb": 2.9}, "neighbours": {"Ti": "4 Fe at 2.56 Å, 5 Ti (1 at 2.89 and 4 at 3.00 Å) and 4 Nb at 2.90 Å", "Nb": "8 Ti at 2.90 Å and 4 Nb at 3.00 Å", "Fe": "8 Ti at 2.56 Å and 4 Fe at 3.00 Å"}, "shortest_distances_of_other_pairs_Å": {"Nb–Fe": 3.43}, "lowest_mixture_of_other_formulas": [{"formula": "TiFe", "space_group": "Pm-3m", "share_of_atoms": 0.5, "formation_energy_eV_per_atom": -0.228, "structure_is_from": "the Materials Project"}, {"formula": "Nb", "share_of_atoms": 0.25}, {"formula": "Ti", "share_of_atoms": 0.25}], "energy_above_that_mixture_meV_per_atom": 48}, "structure": {"cell": {"a": 2.996, "c": 6.853}, "sites": [["Ti", "2g", 0, 0, 0.2894], ["Nb", "1c", 0.5, 0.5, 0], ["Fe", "1d", 0.5, 0.5, 0.5]], "relaxed_in": "r²SCAN", "before_relaxation": {"source": "a calculated one from the Alexandria database", "space_group": "P4/mmm", "cell": {"a": 2.978, "c": 6.896}, "sites": [["Ti", "2g", 0, 0, 0.2883], ["Nb", "1c", 0.5, 0.5, 0], ["Fe", "1d", 0.5, 0.5, 0.5]]}}, "run_times": {"relaxation_and_ground_state": ["The learned potential PET-OMat, first guess at the structure, which DFT may not use (4 atoms): 8 s on 4 vCPUs (AMD EPYC).", "r²SCAN single point, 6 runs (spin-polarised): from 7 s (4 atoms, 144 k-points) to 53 s (4 atoms, 576 k-points, light settings) on 4 vCPUs (AMD EPYC), summing to 2.2 min.", "r²SCAN relaxation (4 atoms, 600 k-points, spin-polarised, 5 steps): 21 s on 4 vCPUs (AMD EPYC).", "r²SCAN relaxation, 8 runs (spin-polarised): from 19 s (4 atoms, 3,388 k-points, 5 steps) to 1.8 min (16 atoms, 864 k-points, 4 steps) on 16 vCPUs (AMD EPYC), summing to 5.6 min.", "r²SCAN single point, 9 runs (light settings): from 5 s (4 atoms, 576 k-points) to 17 s (8 atoms, 288 k-points, spin-polarised) on 4 vCPUs (AMD EPYC), summing to 1.7 min.", "r²SCAN single point, 5 runs (spin-polarised): from 14 s (16 atoms, 180 k-points, light settings) to 90 s (16 atoms, 864 k-points) on 16 vCPUs (AMD EPYC), summing to 3.0 min.", "r²SCAN single point with band energies (4 atoms, 3,456 k-points, bands at 325 k-points, spin-polarised): 15 s on 16 vCPUs (AMD EPYC).", "Together these used 2.7 vCPU-hours."]}}